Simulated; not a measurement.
{"property": "binding of a point defect to a dislocation", "host": "AlAs", "host_structure": "zinc-blende", "dislocation": "90° Shockley partial", "burgers_vector": "1/6⟨112⟩, 2.32 Å long", "line": "⟨110⟩", "glide_plane": "{111}", "core": "As core", "form": "glide set, with the double-period reconstruction", "defect": "B in place of Al", "series": ["Substitutes for Al, and its vacancy, at the 90° Shockley partial (As core; double period) in AlAs, by defect", "B in place of Al at the dislocations of AlAs, by dislocation"], "definition": "The defect's energy in the perfect crystal less that at its best place found at the core, each over the same cell without it, so that a positive value means attraction. The defect is defined by the atoms added and removed, and may take any shape. The main value has the Fermi level at the middle of each method's own gap, and on each side the charge that HSE06 makes stable there, among those found. The cores' own bands keep their filling.", "cell": "A periodic cell of 576 atoms, 16.1 Å long along the line, has two straight dislocations of opposite sign, joined by a ribbon of intrinsic stacking fault. Each lies 20 Å from the nearest other, and the cell was strained to cancel its mean stress, except along the line. The two cores are chemically unlike, and can carry opposite charges, which shifts each one's electrostatic potential. One dislocation takes the defect.", "method": "Plane-wave PAW DFT in our DFT code, at 0 K, with no vibrations or spin–orbit coupling. Every run has a cutoff of 330 eV (the middle of its fade, and below the program's default for many elements), with our DFT code's larger frozen core for As, and Gaussian smearing of 0.01 eV. r²SCAN relaxed the structures, at its own lattice. The values in HSE06 and a dielectric-dependent r²SCAN hybrid (12.1% exact exchange, which is 1/ε∞ in r²SCAN) are single points on those. Each supercell's energy follows our DFT code's search for lower electronic states, magnetic ones included. The reference is a perfect supercell of 576 atoms with the same length along the line. Forces are under 0.02 eV/Å, at the k-point (¼, ¼, ¼). Charged cells have Kumagai and Oba's correction, with r²SCAN's static permittivity (a mean of 10.3), and the two cells are aligned by the potential at the atoms farthest from the cores. A charge counts only where our own test finds its carriers bound to the defect, and not spread through the cell or along a core. A carrier that only a hybrid's own relaxation would trap is missed.", "search": "At the core the learned potential PET-MAD made 65 relaxations, from unlike sites and from random leaps. At each charge of the main search another learned potential relaxed 45 starts. DFT relaxed 32 structures: the lowest of those and some sites picked for their strain or bonding, and at other charges its own lowest and some with a bond opened. The perfect crystal was searched likewise, with 6 in DFT.", "known_errors": "This kind of calculation missed its small check against measurements. In Si, r²SCAN binds neutral O 44% and neutral B 90% more strongly than measured, and neutral Au 53% more weakly, though measurements average over sites. A weaker check of sites, mostly against images of nitride alloys, passed with 9 of 10: in eight cases in GaN, AlN and diamond (four from one experiment) r²SCAN puts the solute on the observed side of the core, as its size alone would, and in GaN it picks the dislocation that gathers more Al, but not the one that gathers more Mg. Binding energies in other hosts, and the charge levels, are unchecked. In 15 repeats, a cell with 1.8 times the atoms changed r²SCAN's binding by 0.025 eV (3%) on average, and by up to 0.08 eV (20%) for a charged dopant in GaAs. In 5, a longer line changed it by 0.016 eV (1%) on average. In 29 random cases, two searches from different seeds, one twice as wide and neither with exchanges of atoms, gave main values within 0.05 eV in 25. For a vacancy and an interstitial in SiC they differed by 0.6 and 0.7 eV (19 and 66%). In 6 cases the energy at some charge differed by over 0.1 eV, so the other charges and the levels are less sure. On 67 bindings in 14 semiconductors, r²SCAN in VASP differed by 0.024 eV (2%) on average, and at most by 0.18 eV (43%), for Cu in InP. That leaves out five in which VASP ended in another spin state, and those in which it gave no value. In 58 tests of r²SCAN, PBEsol and RPBE on small cells, these settings gave forces within 0.5% of those at 600 eV with the default cores.", "charge": {"at_the_core": 0, "in_the_perfect_crystal": 0}, "binding_energy_eV": {"r²SCAN": 0.46, "HSE06": 0.47, "dielectric-dependent r²SCAN hybrid": 0.48}, "by_charge": {"+2": {"r²SCAN at the core": "changes the other dislocation's bonds, probably by passing carriers to it", "r²SCAN in the perfect crystal": "leaves holes in a band"}, "0": {"r²SCAN at the core": "4 As at 2.11–2.17 Å, 0.0 μB", "r²SCAN in the perfect crystal": "4 As at 2.17–2.18 Å, 0.0 μB", "binding_eV": {"r²SCAN": 0.46, "HSE06": 0.47}}, "−1": {"r²SCAN at the core": "4 As at 2.12–2.17 Å, 1.0 μB, but not stable while the clean core is neutral, so the core itself may hold these carriers", "r²SCAN in the perfect crystal": "not calculated"}, "−2": {"r²SCAN at the core": "4 As at 2.10–2.18 Å, 0.0 μB, but not stable while the clean core is neutral, so the core itself may hold these carriers", "r²SCAN in the perfect crystal": "leaves electrons in a band"}, "−3": {"r²SCAN at the core": "4 As at 2.10–2.19 Å, 1.0 μB, but not stable while the clean core is neutral, so the core itself may hold these carriers", "r²SCAN in the perfect crystal": "not calculated"}}, "charge_levels": {"about": "Transitions between the charges that count, in eV above the perfect crystal's valence edge, so with no shallow, hydrogen-like ones. HSE06 has only the charges that r²SCAN makes stable, or nearly so, in or near its gap, at the core or in the crystal. The core's are given only within the window in which the clean core stays neutral, as judged by the clean array's bands and by opening a bond to trap two carriers. Here it's narrowed by a deeper trap, which separate runs found by relaxing a guest's charged form without the guest.", "r²SCAN": {"crystal's_gap": 1.81, "in_the_perfect_crystal": "none found", "window": [0.78, 0.96], "at_the_core": "none found", "binding_eV_with_the_Fermi_level_at_the_window's_ends": [0.46, 0.46]}, "HSE06": {"crystal's_gap": 2.09, "in_the_perfect_crystal": "none found", "window": [0.77, 1.23], "at_the_core": "none found", "binding_eV_with_the_Fermi_level_at_the_window's_ends": [0.47, 0.47]}}, "by_place": {"about": "r²SCAN's binding at each unlike place that it relaxed, with the charge 0 there and in the perfect crystal. It leaves out 2 where the defect didn't hold that charge or the other dislocation changed, which may be lower.", "columns": ["x from the core's middle (Å)", "y", "the clean site's volume (% over the crystal's)", "nearest atoms", "binding (eV)"], "rows": [[-3.1, -2.9, -3.6, "4 As at 2.11–2.17 Å", 0.46], [3.5, -2.9, -2.1, "4 As at 2.11–2.18 Å", 0.41], [-2.1, -6.1, -3.6, "4 As at 2.13–2.16 Å", 0.39], [-11.3, -9.3, 0.0, "4 As at 2.17–2.18 Å", 0.0, "between the dislocations"], [1.0, 0.5, 2.5, "4 As at 2.13–2.23 Å", -0.07], [4.2, 0.6, 5.1, "4 As at 2.11–2.30 Å", -0.3]]}, "structures_in_r²SCAN": {"about": "Of the main states. Atoms are given in Å from the guest, with z along the line, and at the core y normal to {111}. The crystal's nearest neighbours are 2.46 Å apart. A Löwdin charge depends on its basis, and suits only a comparison of the two places.", "clean_core": {"period_ang": 8.03, "in_8.03_ang_of_line": {"rings_of_3_4_5_or_7_atoms": {"5": 4, "7": 8}, "atoms_without_their_four_usual_neighbours": {"As bonded to 3 Al and 1 As": 4}}, "shortest_and_longest_bonds_ang": {"Al–As": [2.39, 2.56], "As–As": [2.51, 2.51]}, "least_and_greatest_bond_angle_deg": [94, 133]}, "at_the_core": {"ang_from_the_core's_middle": 4.2, "side": "the extra half-plane's (compressed)", "clean_site's_Voronoi_volume_percent_over_the_crystal's": -3.6, "clean_site's_neighbours": {"As": 4}, "nearest_atoms": "4 As at 2.11–2.17 Å", "ang_off_its_site": 0.05, "host_atoms_that_moved_over_0.3_bonds": 0, "Lowdin_charge_e": -0.37, "moment_added_to_the_cell_muB": 0.0, "atoms": ["B 0.00 0.00 0.00", "As 0.89 -0.81 -1.74", "As -2.05 -0.63 0.04", "As 0.29 2.13 -0.17", "As 0.98 -0.64 1.83", "Al 3.17 -0.03 -1.67", "As 2.62 2.36 -1.13", "Al -3.31 0.15 -1.94", "Al -3.30 0.17 2.01", "Al 1.02 -3.13 2.03", "Al 0.00 0.08 -3.88", "Al -2.35 -3.11 0.05", "Al 0.97 -3.26 -1.91", "Al -0.57 3.38 1.92", "Al 0.00 0.09 3.98", "Al 3.34 0.03 2.22", "Al -0.80 3.36 -2.04", "As -2.95 2.62 1.98"]}, "in_the_perfect_crystal": {"nearest_atoms": "4 As at 2.17–2.18 Å", "ang_off_its_site": 0.0, "host_atoms_that_moved_over_0.3_bonds": 0, "Lowdin_charge_e": -0.33, "moment_added_to_the_cell_muB": 0.0, "relaxation_volume_from_the_cell's_pressure_ang3": -20.9, "atoms": ["B 0.00 0.00 0.00", "As 0.00 2.17 0.00", "As -2.05 -0.73 0.00", "As 1.02 -0.72 -1.78", "As 1.02 -0.72 1.78", "Al -1.14 3.20 1.97", "Al -1.14 3.20 -1.97", "Al -3.39 0.01 1.97", "Al -3.39 0.01 -1.97", "Al 2.28 3.20 0.00", "Al -2.26 -3.21 0.00", "Al 1.13 -3.21 -1.96", "Al 1.13 -3.21 1.96", "Al 3.41 0.01 1.96", "Al 3.41 0.01 -1.96", "Al -0.01 0.00 3.94", "Al -0.01 0.00 -3.94"]}}, "run_times": ["r²SCAN relaxation of the host alone in the dipole's cell, with a search for lower electronic states, in our DFT code (576 atoms): 30 s on one H100.", "a search of a defect's sites and shapes, with the learned potential PET-MAD, 2 runs (576 atoms): 118 to 167 s each on 16 vCPUs (Intel Xeon).", "r²SCAN relaxation of the defect in the dipole's cell, with a search for lower electronic states, in our DFT code, 32 runs (576 atoms): 28 to 257 s each on one H100.", "relaxations with a learned potential, and not DFT, 8 runs (576 atoms): 2 to 18 s each on one shared H100.", "r²SCAN relaxation of the host after the guest has left, in the dipole's cell, with a search for lower electronic states, in our DFT code, 4 runs (576 atoms): 51 to 237 s each on one H100.", "HSE06 single point of the defect in the dipole's cell, with a search for lower electronic states, in our DFT code, 4 runs (576 atoms): 50 to 52 s each on one H100.", "HSE06 single point of the host alone in the dipole's cell, with a search for lower electronic states, in our DFT code (576 atoms): 49 s on one H100.", "r²SCAN relaxation of carriers that the clean core traps, in the dipole's cell, with a search for lower electronic states, in our DFT code, 2 runs (576 atoms): 32 to 213 s each on one H100.", "HSE06 single point of carriers that the clean core traps, in the dipole's cell, with a search for lower electronic states, in our DFT code (576 atoms): 50 s on one H100.", "dielectric-dependent r²SCAN hybrid single point of the defect in the dipole's cell, with a search for lower electronic states, in our DFT code (576 atoms): 71 s on one H100.", "dielectric-dependent r²SCAN hybrid single point of the host alone in the dipole's cell, with a search for lower electronic states, in our DFT code (576 atoms): 77 s on one H100.", "r²SCAN relaxation of the host alone in the perfect supercell, with a search for lower electronic states, in our DFT code (576 atoms): 24 s on one H100.", "r²SCAN relaxation of the defect in the perfect supercell, with a search for lower electronic states, in our DFT code, 6 runs (576 atoms): 26 to 39 s each on one H100.", "HSE06 single point of the defect in the perfect supercell, with a search for lower electronic states, in our DFT code (576 atoms): 51 s on one H100.", "HSE06 single point of the host alone in the perfect supercell, with a search for lower electronic states, in our DFT code (576 atoms): 50 s on one H100.", "dielectric-dependent r²SCAN hybrid single point of the defect in the perfect supercell, with a search for lower electronic states, in our DFT code (576 atoms): 70 s on one H100.", "dielectric-dependent r²SCAN hybrid single point of the host alone in the perfect supercell, with a search for lower electronic states, in our DFT code (576 atoms): 72 s on one H100."]}